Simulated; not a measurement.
{"material": "amorphous SiO₂/largely crystalline HfO₂ with an oxide layer of 75% Y and 25% La", "family": "dipole layers between amorphous silica and largely crystalline hafnia", "design": {"dopant": "Y", "codopant": "La", "share": 25}, "added_cations_1e14_per_cm2": {"La": 1.81, "Y": 5.44}, "method": "Learned potentials made this structure. NEP89 quenched the two films, and PET-MAD relaxed them, and then, with every mass set to 25 u, melted the middle of the stack at 5000 K, held it at 3200 K for 4.5 ps, cooled it to 1400 K in 9 ps and then to 100 K, and relaxed it. r²SCAN at 500 eV (PAW, Γ point, dipole correction) then relaxed it for up to 12 steps, towards 0.12 eV/Å. Atoms tagged 0 stayed where the potentials put them, and those tagged 2 moved as one body. The undoped stacks' and crystalline oxides' values were calculated beforehand in the DFT code, with the same PAW files. A threshold shift is the vacuum step of a blank, which is the same stack with a layer of HfO₂, less this stack's.", "check_against_measurements": "This method missed its check: for six elements, differences between mean shifts were 0.32 V off, where 0.25 was allowed and predicting no change gives 0.44. That supports a large change's direction, and not its size. The other quantities are unchecked. Measured with Y alone, in other stacks: −0.14 V for 0.1 nm of its oxide, and −0.22 V for 0.7 nm (Zheng et al., IEEE Transactions on Electron Devices, 2022).", "limits": "There is no silicon channel, gate metal or fixed charge, and the layer was put at the interface by hand. The potentials have no explicit long-range electrostatics. PET-MAD's energies favour large dipoles more than r²SCAN's do, so it probably exaggerates differences between layers. The slab's free faces can set its gap. The melt's height is fixed by an assumed volume for each oxide, which the added thickness mostly repeats.", "note": "This is one small glass. Its step scatters from glass to glass by 0.6 to 1.2 V, depending on the layer, so only the mean of many is a prediction. A state's shares are as the DFT code divides it among the atoms, and another division would give other shares.", "zero_of_the_shifts": "The blank only adds HfO₂ to HfO₂, which should shift nothing, yet its vacuum step lies 0.26 ± 0.05 V from that of the stack with no layer, for an unknown cause. So the zero of these shifts is unsure by about that much, and those from the blank were mostly more negative than the measured ones.", "threshold_shift_of_all_cells_V": {"mean": -0.357, "standard_error": 0.072, "cells": 128, "mean_from_the_stack_with_no_layer": -0.092}, "r2SCAN": {"vacuum_step_hafnia_less_silica_eV": -2.11, "slab_gap_eV": 4.077, "highest_filled_state_shares": {"Si": 0.03, "O": 0.95, "Hf": 0.0, "Y": 0.02, "La": 0.01}, "lowest_empty_state_shares": {"Si": 0.0, "O": 0.41, "Hf": 0.59, "Y": 0.0, "La": 0.0}, "threshold_shift_V": 0.177, "largest_force_left_eV_per_angstrom": 0.11, "dopants": {"La": {"effective_coordination_number": 3.81, "oxygen_bond_angstrom": 2.305, "share_of_its_oxygens_on_Si": 0.5, "share_of_its_oxygens_on_Hf": 0.38}, "Y": {"effective_coordination_number": 5.24, "oxygen_bond_angstrom": 2.247, "share_of_its_oxygens_on_Si": 0.55, "share_of_its_oxygens_on_Hf": 0.55}}, "Si_O_Si_bridges": 38, "oxygens_on_one_Si": 20, "O_O_bonds": 0}, "structure_from_the_learned_potentials": {"cell_angstrom": [10.5, 10.5, 29.0], "elements": "Si O O O O Si Si O O O Si O Si O O Si Si O Si Si O O O O O O O Si O O Si O O O O O O O Si O Si Si O O Si O Si O O O O Si O O O O Si O O O Si O O Si O O Si O O Si Si Si O Hf Hf O O O O O O O O Hf O Hf O O O O O Hf O Hf O Hf O O O O O Hf Hf O O Hf Hf O O O O O Hf Hf O O O O Hf Hf O O O O Hf Hf O O O O Hf Hf O O Hf Hf O Hf Hf O O O Hf O O Y O Y Y O O Y O O La O Y O O O O Y La O", "tags": "00000101101101110010101010110010110000110110010101101101111000011010010022122212111111222121212112212111221211122211112212211211122222211221221111111111111111111111", "positions_angstrom": [[2.89, 8.423, 5.734], [7.888, 6.806, 6.082], [8.286, 2.009, 7.06], [9.665, 8.575, 5.586], [4.387, 8.602, 5.158], [6.934, 7.892, 15.677], [6.776, 9.222, 8.615], [6.389, 7.992, 9.582], [7.617, 7.221, 14.307], [8.072, 8.752, 7.751], [10.04, 10.073, 12.334], [10.242, 7.153, 10.278], [1.938, 3.24, 6.801], [8.632, 2.682, 10.186], [9.807, 6.76, 13.103], [9.661, 5.717, 9.741], [1.843, 8.073, 8.275], [3.144, 2.26, 6.321], [9.089, 7.93, 13.861], [1.388, 6.0, 6.276], [6.796, 3.988, 12.062], [4.971, 0.527, 5.568], [0.08, 0.514, 13.534], [1.742, 9.541, 5.376], [4.446, 3.913, 9.666], [8.966, 5.626, 8.27], [7.093, 10.47, 9.652], [3.346, 6.665, 12.883], [0.643, 9.047, 7.734], [0.4, 2.81, 6.496], [9.854, 1.626, 10.061], [2.182, 4.626, 6.038], [0.695, 9.007, 11.957], [8.484, 5.272, 10.771], [7.006, 9.18, 5.323], [5.868, 2.868, 6.013], [1.496, 6.551, 7.807], [10.315, 5.756, 5.978], [1.074, 7.716, 11.064], [3.379, 5.301, 13.768], [8.16, 8.385, 6.157], [8.26, 3.739, 11.431], [9.472, 3.463, 12.496], [10.125, 0.452, 6.106], [8.85, 5.644, 6.647], [2.447, 3.73, 11.331], [0.329, 9.528, 6.196], [2.06, 8.204, 9.849], [4.987, 1.571, 8.072], [0.411, 4.731, 9.923], [2.917, 2.083, 14.303], [9.874, 1.693, 7.078], [9.658, 0.312, 10.957], [5.836, 9.908, 11.988], [2.157, 7.042, 5.298], [4.627, 6.425, 11.868], [6.528, 0.606, 11.081], [3.553, 8.006, 13.776], [8.71, 9.172, 12.816], [5.635, 9.435, 7.488], [4.702, 1.822, 6.48], [6.578, 3.609, 8.374], [3.113, 8.473, 7.351], [3.243, 1.094, 15.495], [2.143, 10.35, 15.665], [1.97, 3.516, 8.386], [1.562, 3.608, 9.971], [10.328, 1.296, 8.562], [8.047, 4.34, 6.182], [5.394, 2.755, 9.141], [7.188, 3.207, 6.904], [5.518, 9.542, 5.875], [3.388, 2.167, 22.014], [10.387, 0.697, 23.407], [10.475, 4.43, 19.694], [6.883, 2.166, 22.018], [5.133, 4.654, 23.784], [5.138, 7.095, 23.835], [9.111, 1.029, 19.399], [5.139, 9.904, 23.78], [0.21, 9.395, 17.79], [3.216, 4.198, 18.15], [5.208, 8.814, 20.239], [3.433, 9.546, 19.587], [7.091, 9.446, 15.387], [0.057, 10.222, 19.67], [10.384, 4.695, 21.827], [10.382, 7.418, 22.022], [10.393, 9.946, 21.823], [9.916, 3.699, 17.906], [1.64, 9.901, 23.778], [3.606, 8.592, 15.689], [3.385, 4.695, 21.828], [3.553, 5.392, 19.74], [10.386, 2.169, 22.021], [6.686, 4.001, 19.66], [1.563, 5.759, 19.752], [3.386, 7.416, 22.024], [8.634, 4.654, 23.782], [3.502, 7.278, 18.921], [6.89, 7.414, 22.016], [0.106, 10.189, 15.928], [8.905, 5.554, 17.187], [0.876, 3.874, 14.446], [1.64, 1.842, 23.83], [3.388, 0.696, 23.405], [5.502, 0.661, 17.386], [8.632, 7.099, 23.842], [4.771, 3.369, 20.154], [5.362, 7.554, 15.998], [9.725, 6.184, 18.886], [3.392, 9.941, 21.823], [6.886, 5.948, 23.411], [8.634, 3.284, 22.309], [1.932, 0.644, 19.31], [1.562, 8.712, 20.129], [9.827, 8.603, 15.108], [6.792, 1.956, 18.642], [6.885, 0.699, 23.41], [8.635, 8.534, 22.306], [6.68, 1.682, 16.038], [1.633, 4.651, 23.783], [8.64, 9.907, 23.775], [8.726, 9.082, 20.161], [3.159, 2.317, 19.084], [1.635, 8.532, 22.306], [8.393, 4.051, 15.726], [0.026, 5.898, 16.114], [4.554, 0.823, 19.298], [5.134, 1.847, 23.837], [5.135, 3.286, 22.309], [5.139, 8.532, 22.308], [1.63, 7.093, 23.836], [6.886, 9.944, 21.826], [10.381, 5.947, 23.412], [7.414, 0.083, 19.838], [1.64, 3.204, 20.171], [1.636, 3.284, 22.307], [3.383, 5.946, 23.414], [5.621, 5.767, 19.54], [8.634, 1.847, 23.836], [6.887, 4.692, 21.828], [8.262, 2.564, 17.098], [8.605, 3.66, 20.27], [5.6, 1.872, 10.543], [9.565, 4.876, 14.143], [0.776, 2.251, 10.581], [1.143, 2.492, 12.915], [4.625, 4.159, 11.752], [2.364, 7.298, 16.393], [7.648, 7.208, 16.969], [1.148, 7.324, 18.312], [1.971, 6.742, 11.99], [4.597, 0.161, 15.263], [6.584, 7.634, 11.65], [7.302, 4.423, 17.892], [6.607, 0.535, 14.089], [3.566, 1.761, 16.98], [7.452, 1.268, 12.235], [6.745, 9.776, 18.181], [4.144, 9.432, 17.602], [5.73, 7.648, 18.441], [2.264, 4.893, 15.809], [9.518, 1.206, 16.309]]}, "structure_after_r2SCAN": {"cell_angstrom": [10.5, 10.5, 29.0], "elements": "Si O O O O Si Si O O O Si O Si O O Si Si O Si Si O O O O O O O Si O O Si O O O O O O O Si O Si Si O O Si O Si O O O O Si O O O O Si O O O Si O O Si O O Si O O Si Si Si O Hf Hf O O O O O O O O Hf O Hf O O O O O Hf O Hf O Hf O O O O O Hf Hf O O Hf Hf O O O O O Hf Hf O O O O Hf Hf O O O O Hf Hf O O O O Hf Hf O O Hf Hf O Hf Hf O O O Hf O O Y O Y Y O O Y O O La O Y O O O O Y La O", "tags": "00000101101101110010101010110010110000110110010101101101111000011010010022122212111111222121212112212111221211122211112212211211122222211221221111111111111111111111", "positions_angstrom": [[2.89, 8.423, 5.734], [7.888, 6.806, 6.082], [8.286, 2.009, 7.06], [9.665, 8.575, 5.586], [4.387, 8.602, 5.158], [6.822, 7.973, 15.506], [6.776, 9.222, 8.615], [6.39, 8.006, 9.591], [7.524, 7.208, 14.192], [8.072, 8.752, 7.751], [9.977, 10.012, 12.247], [10.193, 7.166, 10.255], [1.938, 3.24, 6.801], [8.588, 2.66, 10.131], [9.78, 6.681, 13.067], [9.629, 5.718, 9.745], [1.843, 8.073, 8.275], [3.144, 2.26, 6.321], [9.02, 7.87, 13.741], [1.388, 6.0, 6.276], [6.785, 3.921, 12.08], [4.971, 0.527, 5.568], [-0.045, 0.471, 13.47], [1.742, 9.541, 5.376], [4.421, 3.926, 9.638], [8.966, 5.626, 8.27], [7.071, 10.495, 9.621], [3.278, 6.626, 12.772], [0.643, 9.047, 7.734], [0.4, 2.81, 6.496], [9.83, 1.631, 10.036], [2.182, 4.626, 6.038], [0.691, 8.991, 11.947], [8.473, 5.223, 10.768], [7.006, 9.18, 5.323], [5.868, 2.868, 6.013], [1.496, 6.551, 7.807], [10.315, 5.756, 5.978], [1.029, 7.701, 11.034], [3.331, 5.316, 13.723], [8.16, 8.385, 6.157], [8.225, 3.696, 11.391], [9.457, 3.381, 12.428], [10.125, 0.452, 6.106], [8.85, 5.644, 6.647], [2.42, 3.739, 11.31], [0.329, 9.528, 6.196], [2.049, 8.194, 9.852], [4.987, 1.571, 8.072], [0.402, 4.756, 9.907], [2.978, 2.098, 13.982], [9.874, 1.693, 7.078], [9.665, 0.289, 10.887], [5.713, 10.037, 11.946], [2.157, 7.042, 5.298], [4.517, 6.332, 11.738], [6.512, 0.648, 11.03], [3.556, 8.032, 13.551], [8.665, 9.068, 12.639], [5.635, 9.435, 7.488], [4.702, 1.822, 6.48], [6.578, 3.609, 8.374], [3.113, 8.473, 7.351], [3.15, 1.17, 15.25], [2.02, 10.458, 15.394], [1.97, 3.516, 8.386], [1.54, 3.63, 9.95], [10.328, 1.296, 8.562], [8.047, 4.34, 6.182], [5.379, 2.777, 9.117], [7.188, 3.207, 6.904], [5.518, 9.542, 5.875], [3.137, 2.336, 21.79], [10.136, 0.865, 23.183], [10.236, 4.594, 19.498], [6.632, 2.335, 21.795], [4.881, 4.823, 23.56], [4.887, 7.264, 23.611], [8.874, 1.121, 18.922], [4.888, 10.072, 23.556], [0.056, 9.515, 17.535], [3.007, 4.309, 17.93], [4.96, 8.952, 20.018], [3.173, 9.643, 19.352], [7.06, 9.502, 15.155], [-0.166, 10.335, 19.384], [10.133, 4.863, 21.603], [10.131, 7.587, 21.798], [10.141, 10.114, 21.599], [9.739, 3.769, 17.763], [1.389, 10.069, 23.554], [3.458, 8.702, 15.442], [3.134, 4.864, 21.604], [3.303, 5.524, 19.524], [10.134, 2.338, 21.797], [6.434, 4.111, 19.451], [1.325, 5.902, 19.456], [3.134, 7.584, 21.8], [8.382, 4.823, 23.558], [3.263, 7.409, 18.695], [6.638, 7.582, 21.792], [-0.049, 10.295, 15.627], [8.674, 5.598, 16.998], [0.791, 3.763, 14.455], [1.388, 2.011, 23.606], [3.137, 0.865, 23.181], [5.255, 0.786, 17.229], [8.38, 7.267, 23.618], [4.502, 3.505, 19.941], [5.23, 7.718, 15.805], [9.443, 6.29, 18.698], [3.14, 10.109, 21.6], [6.635, 6.117, 23.187], [8.383, 3.453, 22.085], [1.666, 0.791, 19.099], [1.298, 8.834, 19.894], [9.731, 8.608, 14.97], [6.528, 2.045, 18.541], [6.633, 0.867, 23.186], [8.384, 8.703, 22.083], [6.516, 1.776, 15.961], [1.382, 4.819, 23.559], [8.388, 10.076, 23.551], [8.499, 9.251, 19.945], [2.908, 2.443, 18.881], [1.384, 8.7, 22.082], [8.278, 4.042, 15.611], [-0.12, 5.962, 16.047], [4.271, 0.94, 19.096], [4.882, 2.016, 23.613], [4.883, 3.455, 22.085], [4.887, 8.701, 22.084], [1.378, 7.262, 23.612], [6.635, 10.113, 21.602], [10.13, 6.115, 23.188], [7.178, 0.216, 19.598], [1.434, 3.384, 19.966], [1.385, 3.453, 22.083], [3.131, 6.115, 23.19], [5.37, 5.876, 19.292], [8.382, 2.016, 23.612], [6.635, 4.86, 21.604], [8.139, 2.557, 17.049], [8.356, 3.763, 20.054], [5.592, 1.922, 10.531], [9.492, 4.795, 14.055], [0.741, 2.276, 10.552], [1.108, 2.489, 12.82], [4.601, 4.089, 11.728], [2.214, 7.42, 16.132], [7.464, 7.291, 16.829], [0.873, 7.422, 17.973], [1.874, 6.678, 11.948], [4.51, 0.233, 15.119], [6.307, 7.776, 11.69], [7.086, 4.469, 17.694], [6.57, 0.689, 14.029], [3.356, 1.885, 16.729], [7.5, 1.239, 12.163], [6.499, 9.884, 17.972], [3.915, 9.538, 17.394], [5.483, 7.768, 18.219], [2.163, 4.975, 15.702], [9.301, 1.26, 16.035]]}, "run_times": ["melt and quench of 2 cells with the learned potential PET-MAD, 64 runs (164 atoms): 2,254 to 5,238 s each on 4 vCPUs (AMD EPYC, Intel Xeon).", "r²SCAN relaxation, 128 runs (164 atoms): 128 to 759 s each on 16 vCPUs (AMD EPYC, Intel Xeon).", "HSE06 single point, 4 runs (164 atoms): 476 to 512 s each on 16 vCPUs (AMD EPYC)."]}